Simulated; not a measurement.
{"formula": "CsCrTe2", "space_group": "R3m", "property": "band gap", "method": {"name": "HSE06, without phonons or spin–orbit coupling, but for the values that name the coupling", "program": "dft", "known_error": "In our tests on 44 magnetic insulators of 3d metals, HSE06 missed the measured gap, mostly an edge of absorption, by 0.7 eV on average, and was usually too wide."}, "notes": ["Whether the gap is direct is judged in the zone of the magnetic cell, which is twice as large as the crystal's primitive cell and folds its bands.", "HSE06 can open a false gap in a magnetic chalcogenide, pnictide or intermetallic compound of V, Cr, Fe, Co or Ni that is really a metal, or make a real gap far too wide: in one of our tests three times the measured one.", "That is with the moments along c, and is only an estimate, since a magnet's band edges may be other states in the two methods.", "The remaining notes are on the crystal's structure and ground state.", "r²SCAN+rVV10 can choose the wrong magnetic order, or give one to a crystal that really has none."], "caution": "The crystal's structure or ground state is in some doubt; see the notes after the results.", "values": {"band_gap_eV": 1.07, "gap_type": "indirect", "least_direct_gap_eV": 1.69, "band_gap_with_spin_orbit_eV": 0.77}, "structure": {"cell": {"a": 4.159, "c": 25.749}, "sites": [["Cs", "3a", 0, 0, 0], ["Cr", "3a", 0, 0, 0.1678], ["Te", "3a", 0, 0, 0.5564], ["Te", "3a", 0, 0, 0.7788]], "relaxed_in": "r²SCAN+rVV10", "starting_structure": "a calculated one, made by putting other elements into a structure from the Materials Project or the Crystallography Open Database and relaxing it with the learned potential PET-OMat"}, "ground_state": {"method": "r²SCAN+rVV10", "program": "dft", "energy_above_hull_meV_per_atom": 0, "band_gap_eV": 0.8, "band_gap_with_spin_orbit_eV": 0.5, "magnetic_order": "antiferromagnetic", "kind_of_order_is_decided_in_this_method": false}, "notes_on_the_results": {"notes": ["The gap with spin–orbit coupling is HSE06's, less the 0.30 eV that the coupling takes from the gap in r²SCAN+rVV10 on this structure.", "The remaining notes are on the crystal's structure and ground state.", "The magnetic order is undecided, since the lowest states are too close to rank with confidence.", "The gap depends on the order: in r²SCAN+rVV10 and on the same k-points, another state, with a net moment of 3.0 μB per formula unit, has a gap that is 0.07 eV narrower."]}, "run_times": {"this_property": ["HSE06 single point with band energies, 2 runs (8 atoms, 25 k-points, bands at 6 k-points, spin-polarised): 51 s to 2.8 min each on 16 vCPUs (Intel Xeon).", "PBEsol+U single point, 6 runs (8 atoms, 16 k-points, spin-polarised): 9 to 11 s each on 4 vCPUs (Intel Xeon), summing to 60 s.", "PBEsol+U search for the lowest filling of the orbitals (8 atoms, 16 k-points, spin-polarised, light settings): 6 s on 4 vCPUs (Intel Xeon).", "Together these used 63 vCPU-minutes."]}}